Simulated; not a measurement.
{"material": "amorphous Ta₀.₈Al₀.₂O₂.₃ on SiGe₃", "family": "amorphous insulators on silicon, germanium and other cubic channels", "design": {"channel": "SiGe3", "host": "Ta", "guest": "Al", "share": 0.2, "nitrogen": 0}, "what": "one periodic stack of amorphous Ta₀.₈Al₀.₂O₂.₃ and SiGe₃(001), with two interfaces", "formula": "Al7Ta29Ge64O99Si24", "method": "A stack is periodic, with two abrupt interfaces on SiGe₃(001), and has no native oxide, interlayer, hydrogen or fixed charge. The insulator has just enough extra anions to take the electrons of the faces' cut bonds. The channel is an unstrained, ordered cell of eight atoms, and not a random alloy. The insulator was melted and quenched between the faces by the learned potential PET-MAD, with every mass set to 25 u, under restraints that keep the channel whole, its back bonds free of anions, the anions apart and the film unpolarised. Then r²SCAN relaxed it for up to about eight steps at one k-point, with the channel's inner planes held, and lined up the two sides by the potentials at their atoms. The insulator's edges are medians over 6 cells of the glass alone, which PET-MAD quenched and r²SCAN relaxed. They are from PBE0 with 1/ε∞ of exact exchange, in one snapshot of PET-MAD's zero-point and 300 K vibrations. The channel's edges are HSE06's at r²SCAN's lattice, with the valence edge raised as spin–orbit coupling raises r²SCAN's. The code is our DFT code, but for the channel's lattice and spin–orbit shift and the glass's ε∞, which are VASP's.", "check_against_measurements": {"summary": "This method failed its check, against internal photoemission from one group on 12 channels and photoemission from seven groups on silicon. Between channels, a change in the insulator's conduction edge over the channel's valence edge was 0.68 eV off (root mean square), where 0.5 was allowed and predicting no change gives 0.70. A change of insulator was 0.69 eV off for electrons, against 0.64, and 0.87 for holes, against 0.92. Without silica, both were about twice as far off as predicting no change. Against internal photoemission, the conduction edges of insulators other than silica lay 0.5 eV too low on silicon, on average, and 0.5 eV too high on germanium. Barriers for holes were 0.7 eV too high on average, and Al₂O₃'s and HfO₂'s on silicon 0.9 to 2.3 eV too high. Nine of the alloy channels weren't compared, SiGe among them. The channel's gap, which the barrier for electrons subtracts, is unchecked, as are the density, the permittivity and the bonds.", "properties": {}}, "caveats": ["The potential feels no long-range field, and it sets where the ions near the interface end up, and so the interface's dipole. Melting eight pairs again in r²SCAN moved their mean barriers by up to 0.7 eV, and the standard errors leave that out.", "A stack has a gap if r²SCAN gives it over 0.3 eV at its one k-point. The others are averaged in, and the mean is unsound if they are the majority.", "By our own rule, a cell is partly crystallised if its cations' strongest Bragg peak is over half a perfect crystal's. Glassy ones have 0.15 to 0.4 of it, and some lie between.", "The hybrid's gaps of these glasses can miss those of real films by about 2 eV either way. Silica's is 9.9 eV against a measured 8.9 (Afanas'ev and Stesmans, 2000)."], "this_stack": {"electron_barrier_ev": 1.317, "hole_barrier_ev": 3.531, "r2scan_gap_at_one_k_point_ev": 1.149}, "mean_of_all_stacks": {"electron_barrier_ev": 1.413, "hole_barrier_ev": 3.435, "percent_with_a_gap": 100.0}, "partly_crystallised": false, "strongest_bragg_peak_of_the_cations": 0.247, "mean_atom_of_the_channel_faces": {"bonds_to_insulator_anions": 2.062, "bonds_to_insulator_cations": 0.0, "bonds_along_the_face": 0.0, "share_with_under_four_bonds": 0.0}, "largest_force_left_ev_angstrom": 0.33, "quench_ps": 13.8, "structure_from_learned_potential": {"lattice_angstrom": [[11.229, 0.0, 0.0], [0.0, 11.229, 0.0], [0.0, 0.0, 32.899]], "sites_fractional": [["Ge", 0.9906, 0.9771, 0.4243], ["Ge", 0.2796, 0.2864, 0.4177], ["Ge", 0.0136, 0.5154, 0.4174], ["Ge", 0.2251, 0.7225, 0.4304], ["Ge", 0.469, 0.0026, 0.4373], ["Ge", 0.8052, 0.3075, 0.4287], ["Ge", 0.4999, 0.4797, 0.4284], ["Ge", 0.7718, 0.7795, 0.4212], ["Ge", 0.3802, 0.1262, 0.3805], ["Ge", 0.3786, 0.6242, 0.3875], ["Ge", 0.8798, 0.1334, 0.3872], ["Ge", 0.8752, 0.6345, 0.3792], ["Si", 0.1359, 0.389, 0.3774], ["Si", 0.1346, 0.8717, 0.3837], ["Si", 0.6423, 0.3819, 0.3846], ["Si", 0.6168, 0.8914, 0.3876], ["Si", 0.2506, 0.0007, 0.3417], ["Si", 0.2597, 0.5093, 0.3397], ["Si", 0.7474, 0.0064, 0.3446], ["Si", 0.7519, 0.5045, 0.3407], ["Ge", 0.0062, 0.253, 0.3419], ["Ge", 0.0072, 0.7572, 0.3401], ["Ge", 0.5115, 0.2556, 0.342], ["Ge", 0.5038, 0.7555, 0.3446], ["Ge", 0.1264, 0.1236, 0.2987], ["Ge", 0.3736, 0.3764, 0.2987], ["Ge", 0.1264, 0.6236, 0.2987], ["Ge", 0.3736, 0.8764, 0.2987], ["Ge", 0.6264, 0.1236, 0.2987], ["Ge", 0.8736, 0.3764, 0.2987], ["Ge", 0.6264, 0.6236, 0.2987], ["Ge", 0.8736, 0.8764, 0.2987], ["Ge", 0.0014, 0.9986, 0.255], ["Ge", 0.2486, 0.2514, 0.255], ["Ge", 0.0014, 0.4986, 0.255], ["Ge", 0.2486, 0.7514, 0.255], ["Ge", 0.5014, 0.9986, 0.255], ["Ge", 0.7486, 0.2514, 0.255], ["Ge", 0.5014, 0.4986, 0.255], ["Ge", 0.7486, 0.7514, 0.255], ["Ge", 0.3736, 0.1236, 0.2124], ["Ge", 0.3736, 0.6236, 0.2124], ["Ge", 0.8736, 0.1236, 0.2124], ["Ge", 0.8736, 0.6236, 0.2124], ["Si", 0.1264, 0.3764, 0.2124], ["Si", 0.1264, 0.8764, 0.2124], ["Si", 0.6264, 0.3764, 0.2124], ["Si", 0.6264, 0.8764, 0.2124], ["Si", 0.2486, 0.9986, 0.1707], ["Si", 0.2486, 0.4986, 0.1707], ["Si", 0.7486, 0.9986, 0.1707], ["Si", 0.7486, 0.4986, 0.1707], ["Ge", 0.0014, 0.2514, 0.1707], ["Ge", 0.0014, 0.7514, 0.1707], ["Ge", 0.5014, 0.2514, 0.1707], ["Ge", 0.5014, 0.7514, 0.1707], ["Ge", 0.1264, 0.1236, 0.128], ["Ge", 0.3736, 0.3764, 0.128], ["Ge", 0.1264, 0.6236, 0.128], ["Ge", 0.3736, 0.8764, 0.128], ["Ge", 0.6264, 0.1236, 0.128], ["Ge", 0.8736, 0.3764, 0.128], ["Ge", 0.6264, 0.6236, 0.128], ["Ge", 0.8736, 0.8764, 0.128], ["Ge", 0.9941, 0.0101, 0.0851], ["Ge", 0.2506, 0.248, 0.0842], ["Ge", 0.9993, 0.501, 0.0847], ["Ge", 0.2535, 0.7445, 0.087], ["Ge", 0.5047, 0.0028, 0.0831], ["Ge", 0.7477, 0.2533, 0.0813], ["Ge", 0.4995, 0.5033, 0.0806], ["Ge", 0.749, 0.7462, 0.0835], ["Ge", 0.3826, 0.1311, 0.039], ["Ge", 0.3558, 0.6195, 0.0379], ["Ge", 0.8545, 0.1098, 0.0374], ["Ge", 0.8767, 0.622, 0.0393], ["Si", 0.1149, 0.3663, 0.0453], ["Si", 0.1333, 0.881, 0.053], ["Si", 0.6357, 0.3902, 0.0362], ["Si", 0.6266, 0.8736, 0.0419], ["Si", 0.2667, 0.9751, 0.0102], ["Si", 0.2385, 0.4682, 0.0008], ["Si", 0.7657, 0.9244, 0.9912], ["Si", 0.7827, 0.4863, 0.9917], ["Ge", 0.9755, 0.2608, 0.999], ["Ge", 0.0036, 0.7779, 0.0084], ["Ge", 0.483, 0.2931, 0.9932], ["Ge", 0.4702, 0.7722, 0.9998], ["O", 0.8345, 0.8439, 0.6032], ["O", 0.7711, 0.0128, 0.5006], ["O", 0.5718, 0.5108, 0.4762], ["O", 0.7397, 0.5636, 0.9517], ["O", 0.2752, 0.9988, 0.5327], ["O", 0.2958, 0.7878, 0.4722], ["Al", 0.463, 0.0305, 0.8747], ["O", 0.065, 0.7383, 0.6114], ["O", 0.0551, 0.2311, 0.952], ["O", 0.243, 0.3806, 0.6896], ["O", 0.8769, 0.3812, 0.9803], ["O", 0.916, 0.6815, 0.9105], ["O", 0.7041, 0.576, 0.5562], ["O", 0.3858, 0.8071, 0.756], ["O", 0.4044, 0.8028, 0.6619], ["O", 0.9758, 0.5423, 0.7064], ["O", 0.0574, 0.7674, 0.7704], ["O", 0.279, 0.1678, 0.7958], ["O", 0.4917, 0.9391, 0.4882], ["Ta", 0.0952, 0.4393, 0.8384], ["O", 0.9162, 0.1281, 0.619], ["Ta", 0.1158, 0.8523, 0.5773], ["O", 0.4193, 0.5304, 0.901], ["O", 0.8171, 0.2533, 0.8315], ["O", 0.7273, 0.7885, 0.5397], ["O", 0.7993, 0.8819, 0.8944], ["O", 0.1771, 0.0337, 0.9771], ["O", 0.2322, 0.7758, 0.5488], ["O", 0.332, 0.0253, 0.9068], ["O", 0.1753, 0.9824, 0.6079], ["Al", 0.1268, 0.3552, 0.9267], ["O", 0.2257, 0.4735, 0.8072], ["Ta", 0.5728, 0.1148, 0.5982], ["O", 0.9815, 0.0479, 0.8319], ["Ta", 0.9868, 0.6905, 0.8133], ["Al", 0.9391, 0.9529, 0.8755], ["O", 0.4973, 0.3145, 0.938], ["Ta", 0.9182, 0.1443, 0.6714], ["O", 0.7263, 0.4859, 0.816], ["O", 0.6461, 0.6697, 0.8754], ["Ta", 0.7549, 0.6945, 0.5983], ["Ta", 0.2383, 0.1282, 0.5866], ["O", 0.9848, 0.7765, 0.6905], ["O", 0.0572, 0.2852, 0.8169], ["Ta", 0.9528, 0.2107, 0.8592], ["O", 0.9969, 0.0133, 0.6918], ["Ta", 0.3297, 0.7207, 0.7024], ["O", 0.5534, 0.9897, 0.6338], ["Ta", 0.6642, 0.6563, 0.8174], ["O", 0.4343, 0.3977, 0.8379], ["O", 0.7846, 0.4028, 0.6744], ["O", 0.1709, 0.1923, 0.5393], ["Ta", 0.1974, 0.0964, 0.4894], ["O", 0.1922, 0.6545, 0.6802], ["O", 0.7286, 0.0331, 0.9627], ["O", 0.7189, 0.7029, 0.4646], ["Ta", 0.0271, 0.6243, 0.6596], ["O", 0.568, 0.1741, 0.5393], ["O", 0.1303, 0.1415, 0.8722], ["O", 0.4894, 0.7076, 0.518], ["O", 0.0727, 0.9284, 0.9083], ["O", 0.9924, 0.8166, 0.8526], ["Ta", 0.3804, 0.8486, 0.5219], ["O", 0.7592, 0.1595, 0.6929], ["Al", 0.1299, 0.3525, 0.6542], ["O", 0.3799, 0.6764, 0.8324], ["Ta", 0.3858, 0.5345, 0.7992], ["Ta", 0.4194, 0.861, 0.8085], ["O", 0.6451, 0.3523, 0.7387], ["O", 0.9093, 0.8986, 0.9922], ["O", 0.0897, 0.6237, 0.8604], ["Ta", 0.8142, 0.9261, 0.5523], ["O", 0.6317, 0.2388, 0.6279], ["O", 0.4185, 0.2052, 0.8663], ["Ta", 0.3868, 0.358, 0.8973], ["O", 0.1942, 0.2418, 0.4604], ["O", 0.8196, 0.7087, 0.8038], ["O", 0.9861, 0.9123, 0.5454], ["O", 0.4474, 0.8685, 0.5738], ["Ta", 0.7587, 0.7111, 0.9199], ["O", 0.5472, 0.5765, 0.7852], ["Ta", 0.6622, 0.1372, 0.4954], ["O", 0.3591, 0.8833, 0.9889], ["O", 0.1628, 0.4749, 0.959], ["O", 0.0033, 0.2936, 0.6834], ["O", 0.0784, 0.7358, 0.9622], ["O", 0.1789, 0.2351, 0.6237], ["O", 0.4495, 0.8562, 0.8707], ["O", 0.4079, 0.366, 0.7647], ["O", 0.0795, 0.4839, 0.6335], ["Ta", 0.0665, 0.8825, 0.7229], ["O", 0.329, 0.5781, 0.7476], ["Al", 0.5022, 0.8443, 0.6236], ["O", 0.7234, 0.7997, 0.9659], ["O", 0.219, 0.406, 0.8828], ["Al", 0.9098, 0.4067, 0.7086], ["O", 0.584, 0.7996, 0.8055], ["O", 0.3117, 0.036, 0.4536], ["O", 0.2467, 0.9236, 0.8213], ["Ta", 0.7343, 0.3425, 0.7888], ["O", 0.571, 0.1269, 0.4485], ["O", 0.9153, 0.4133, 0.4443], ["Ta", 0.1964, 0.0951, 0.9237], ["O", 0.3897, 0.375, 0.4426], ["O", 0.0934, 0.0169, 0.7633], ["O", 0.3623, 0.397, 0.9942], ["Al", 0.7335, 0.0242, 0.9104], ["Ta", 0.4126, 0.702, 0.8972], ["O", 0.4929, 0.3377, 0.681], ["O", 0.7172, 0.0404, 0.5769], ["Ta", 0.1572, 0.0587, 0.8122], ["Ta", 0.3844, 0.435, 0.7083], ["O", 0.2544, 0.7342, 0.9072], ["O", 0.6155, 0.7337, 0.623], ["O", 0.4011, 0.1458, 0.5933], ["O", 0.4919, 0.7317, 0.9463], ["O", 0.1106, 0.6159, 0.4452], ["O", 0.5958, 0.2303, 0.7999], ["O", 0.2178, 0.8667, 0.7068], ["O", 0.458, 0.0258, 0.817], ["O", 0.7539, 0.2669, 0.4791], ["O", 0.8631, 0.6191, 0.6316], ["O", 0.6034, 0.0579, 0.8891], ["Ta", 0.4335, 0.2386, 0.8084], ["Ta", 0.6328, 0.6381, 0.5081], ["O", 0.4236, 0.5776, 0.6823], ["O", 0.2678, 0.2519, 0.93], ["O", 0.888, 0.8685, 0.4419], ["O", 0.9815, 0.5223, 0.8049], ["O", 0.8683, 0.3469, 0.7554], ["Ta", 0.663, 0.2993, 0.684], ["Ta", 0.0826, 0.7541, 0.9059], ["O", 0.0023, 0.3593, 0.8877], ["O", 0.8728, 0.0963, 0.8953], ["O", 0.0572, 0.0245, 0.4713]]}, "structure_after_r2scan": {"lattice_angstrom": [[11.229, 0.0, 0.0], [0.0, 11.229, 0.0], [0.0, 0.0, 32.899]], "sites_fractional": [["Ge", 0.9762, 0.9809, 0.4227], ["Ge", 0.2753, 0.2861, 0.4227], ["Ge", 0.014, 0.5117, 0.4174], ["Ge", 0.2164, 0.7213, 0.4298], ["Ge", 0.5002, 0.996, 0.4296], ["Ge", 0.801, 0.3114, 0.4293], ["Ge", 0.4947, 0.4817, 0.4279], ["Ge", 0.7713, 0.7737, 0.4198], ["Ge", 0.3728, 0.122, 0.3873], ["Ge", 0.3718, 0.6234, 0.3878], ["Ge", 0.8726, 0.1369, 0.3865], ["Ge", 0.8765, 0.6298, 0.3791], ["Si", 0.1376, 0.3846, 0.3787], ["Si", 0.1278, 0.8745, 0.386], ["Si", 0.6394, 0.3843, 0.3852], ["Si", 0.6221, 0.8791, 0.3831], ["Si", 0.2499, 0.9982, 0.3433], ["Si", 0.2571, 0.5064, 0.3395], ["Si", 0.7482, 0.0063, 0.3426], ["Si", 0.7505, 0.5032, 0.3402], ["Ge", 0.005, 0.2526, 0.3417], ["Ge", 0.0071, 0.7574, 0.3401], ["Ge", 0.5069, 0.2503, 0.3442], ["Ge", 0.499, 0.7494, 0.3428], ["Ge", 0.1264, 0.1236, 0.2987], ["Ge", 0.3736, 0.3764, 0.2987], ["Ge", 0.1264, 0.6236, 0.2987], ["Ge", 0.3736, 0.8764, 0.2987], ["Ge", 0.6264, 0.1236, 0.2987], ["Ge", 0.8736, 0.3764, 0.2987], ["Ge", 0.6264, 0.6236, 0.2987], ["Ge", 0.8736, 0.8764, 0.2987], ["Ge", 0.0014, 0.9986, 0.255], ["Ge", 0.2486, 0.2514, 0.255], ["Ge", 0.0014, 0.4986, 0.255], ["Ge", 0.2486, 0.7514, 0.255], ["Ge", 0.5014, 0.9986, 0.255], ["Ge", 0.7486, 0.2514, 0.255], ["Ge", 0.5014, 0.4986, 0.255], ["Ge", 0.7486, 0.7514, 0.255], ["Ge", 0.3736, 0.1236, 0.2124], ["Ge", 0.3736, 0.6236, 0.2124], ["Ge", 0.8736, 0.1236, 0.2124], ["Ge", 0.8736, 0.6236, 0.2124], ["Si", 0.1264, 0.3764, 0.2124], ["Si", 0.1264, 0.8764, 0.2124], ["Si", 0.6264, 0.3764, 0.2124], ["Si", 0.6264, 0.8764, 0.2124], ["Si", 0.2486, 0.9986, 0.1707], ["Si", 0.2486, 0.4986, 0.1707], ["Si", 0.7486, 0.9986, 0.1707], ["Si", 0.7486, 0.4986, 0.1707], ["Ge", 0.0014, 0.2514, 0.1707], ["Ge", 0.0014, 0.7514, 0.1707], ["Ge", 0.5014, 0.2514, 0.1707], ["Ge", 0.5014, 0.7514, 0.1707], ["Ge", 0.1264, 0.1236, 0.128], ["Ge", 0.3736, 0.3764, 0.128], ["Ge", 0.1264, 0.6236, 0.128], ["Ge", 0.3736, 0.8764, 0.128], ["Ge", 0.6264, 0.1236, 0.128], ["Ge", 0.8736, 0.3764, 0.128], ["Ge", 0.6264, 0.6236, 0.128], ["Ge", 0.8736, 0.8764, 0.128], ["Ge", 0.992, 0.0106, 0.085], ["Ge", 0.2492, 0.2482, 0.0844], ["Ge", 0.9985, 0.4995, 0.0849], ["Ge", 0.2511, 0.7453, 0.0869], ["Ge", 0.5031, 0.0024, 0.0829], ["Ge", 0.7462, 0.2525, 0.0814], ["Ge", 0.4947, 0.5028, 0.0804], ["Ge", 0.747, 0.7462, 0.0837], ["Ge", 0.3754, 0.1268, 0.0385], ["Ge", 0.3447, 0.6132, 0.037], ["Ge", 0.8446, 0.1019, 0.0375], ["Ge", 0.8715, 0.6173, 0.0394], ["Si", 0.1085, 0.3601, 0.0452], ["Si", 0.1262, 0.8775, 0.0523], ["Si", 0.6269, 0.3843, 0.036], ["Si", 0.6196, 0.8674, 0.0414], ["Si", 0.2612, 0.9699, 0.01], ["Si", 0.2284, 0.4595, 0.9999], ["Si", 0.7554, 0.9178, 0.991], ["Si", 0.7752, 0.4779, 0.9936], ["Ge", 0.9669, 0.2522, 0.0004], ["Ge", 0.9954, 0.7724, 0.0083], ["Ge", 0.4724, 0.2867, 0.9927], ["Ge", 0.4605, 0.7639, 0.0002], ["O", 0.8345, 0.8384, 0.6114], ["O", 0.7937, 0.0356, 0.514], ["O", 0.5592, 0.5255, 0.4761], ["O", 0.7288, 0.5518, 0.9531], ["O", 0.2453, 0.9878, 0.5329], ["O", 0.2848, 0.7778, 0.474], ["Al", 0.4462, 0.0087, 0.8718], ["O", 0.0655, 0.7128, 0.6081], ["O", 0.0409, 0.2195, 0.952], ["O", 0.2399, 0.3571, 0.6817], ["O", 0.8703, 0.3744, 0.9816], ["O", 0.9019, 0.6675, 0.9115], ["O", 0.6941, 0.579, 0.5554], ["O", 0.373, 0.7867, 0.7529], ["O", 0.3757, 0.7826, 0.6536], ["O", 0.9582, 0.5227, 0.7011], ["O", 0.033, 0.7577, 0.7678], ["O", 0.2612, 0.1495, 0.7945], ["O", 0.4662, 0.9442, 0.4798], ["Ta", 0.0773, 0.4251, 0.8371], ["O", 0.9156, 0.066, 0.5991], ["Ta", 0.122, 0.8275, 0.5751], ["O", 0.4035, 0.5145, 0.8993], ["O", 0.8035, 0.23, 0.8271], ["O", 0.7453, 0.7933, 0.5443], ["O", 0.7834, 0.8661, 0.8926], ["O", 0.1711, 0.0245, 0.976], ["O", 0.2555, 0.76, 0.5517], ["O", 0.3138, 0.0109, 0.9035], ["O", 0.1654, 0.9547, 0.6095], ["Al", 0.1124, 0.3419, 0.9261], ["O", 0.2061, 0.4518, 0.8048], ["Ta", 0.5352, 0.0836, 0.5946], ["O", 0.967, 0.0295, 0.8301], ["Ta", 0.9695, 0.6762, 0.8112], ["Al", 0.922, 0.9364, 0.8736], ["O", 0.4815, 0.2971, 0.9365], ["Ta", 0.9434, 0.1226, 0.6512], ["O", 0.7008, 0.4589, 0.8096], ["O", 0.6336, 0.6461, 0.8743], ["Ta", 0.7437, 0.6996, 0.597], ["Ta", 0.2089, 0.1053, 0.5852], ["O", 0.975, 0.7593, 0.6865], ["O", 0.0374, 0.2711, 0.815], ["Ta", 0.9395, 0.1938, 0.8576], ["O", 0.9966, 0.0025, 0.6838], ["Ta", 0.3144, 0.7037, 0.6977], ["O", 0.5118, 0.9869, 0.64], ["Ta", 0.6475, 0.6312, 0.8165], ["O", 0.4108, 0.3845, 0.8357], ["O", 0.7561, 0.3895, 0.6731], ["O", 0.1385, 0.1819, 0.543], ["Ta", 0.1666, 0.0934, 0.488], ["O", 0.1779, 0.6353, 0.6785], ["O", 0.7163, 0.0215, 0.9606], ["O", 0.7176, 0.7108, 0.4656], ["Ta", 0.0094, 0.6056, 0.6545], ["O", 0.5595, 0.1498, 0.5357], ["O", 0.1123, 0.1275, 0.8703], ["O", 0.4935, 0.73, 0.52], ["O", 0.0563, 0.9155, 0.9069], ["O", 0.9764, 0.7994, 0.8519], ["Ta", 0.3706, 0.8548, 0.5177], ["O", 0.788, 0.1449, 0.6702], ["Al", 0.1135, 0.3354, 0.6519], ["O", 0.3557, 0.6604, 0.8298], ["Ta", 0.3641, 0.52, 0.7961], ["Ta", 0.4029, 0.8372, 0.806], ["O", 0.6499, 0.2512, 0.7333], ["O", 0.8987, 0.8891, 0.9913], ["O", 0.0707, 0.6067, 0.8591], ["Ta", 0.8285, 0.9387, 0.564], ["O", 0.5983, 0.2139, 0.6228], ["O", 0.4001, 0.1914, 0.8644], ["Ta", 0.3702, 0.3404, 0.8961], ["O", 0.1933, 0.2477, 0.4666], ["O", 0.8016, 0.688, 0.8042], ["O", 0.9913, 0.8842, 0.5452], ["O", 0.4475, 0.9076, 0.5708], ["Ta", 0.7439, 0.6959, 0.9203], ["O", 0.5244, 0.5591, 0.7832], ["Ta", 0.676, 0.139, 0.4968], ["O", 0.3546, 0.8794, 0.9887], ["O", 0.1505, 0.4625, 0.9582], ["O", 0.9814, 0.2833, 0.6772], ["O", 0.0678, 0.7282, 0.9614], ["O", 0.1185, 0.1913, 0.6278], ["O", 0.4324, 0.8359, 0.8691], ["O", 0.3942, 0.3512, 0.7614], ["O", 0.0715, 0.4669, 0.6293], ["Ta", 0.0502, 0.8689, 0.7189], ["O", 0.3061, 0.5575, 0.7442], ["Al", 0.4808, 0.8438, 0.6203], ["O", 0.7125, 0.79, 0.9647], ["O", 0.2011, 0.3927, 0.8818], ["Al", 0.8885, 0.3879, 0.7036], ["O", 0.5665, 0.7745, 0.8049], ["O", 0.2563, 0.0207, 0.4509], ["O", 0.2273, 0.9032, 0.8185], ["Ta", 0.7205, 0.3101, 0.7849], ["O", 0.6189, 0.0942, 0.4461], ["O", 0.9166, 0.4108, 0.4448], ["Ta", 0.1793, 0.0787, 0.922], ["O", 0.3935, 0.3706, 0.4445], ["O", 0.0744, 0.0034, 0.76], ["O", 0.3529, 0.3913, 0.9912], ["Al", 0.7166, 0.0075, 0.9086], ["Ta", 0.3963, 0.6849, 0.8968], ["O", 0.4961, 0.334, 0.6819], ["O", 0.6832, 0.0079, 0.5834], ["Ta", 0.1395, 0.0388, 0.8092], ["Ta", 0.3736, 0.4201, 0.705], ["O", 0.2378, 0.7161, 0.906], ["O", 0.6, 0.7405, 0.6196], ["O", 0.3652, 0.1468, 0.5908], ["O", 0.4742, 0.7184, 0.9455], ["O", 0.1065, 0.6131, 0.4462], ["O", 0.574, 0.2151, 0.8021], ["O", 0.2026, 0.8493, 0.7063], ["O", 0.4407, 0.0009, 0.8154], ["O", 0.7458, 0.2822, 0.4805], ["O", 0.8521, 0.6065, 0.6278], ["O", 0.5847, 0.0385, 0.8878], ["Ta", 0.4128, 0.2277, 0.8067], ["Ta", 0.6291, 0.6463, 0.5078], ["O", 0.4178, 0.5653, 0.6817], ["O", 0.2518, 0.2373, 0.9282], ["O", 0.8736, 0.8747, 0.4412], ["O", 0.9661, 0.5088, 0.8029], ["O", 0.8512, 0.3426, 0.7524], ["Ta", 0.6557, 0.2638, 0.6763], ["Ta", 0.0665, 0.7396, 0.9052], ["O", 0.985, 0.3416, 0.8864], ["O", 0.8556, 0.0805, 0.8928], ["O", 0.0164, 0.046, 0.4703]]}, "definitions": "The barrier for holes is the channel's valence edge less the insulator's, and that for electrons is the insulator's conduction edge less the channel's. By our own rule, the glass's valence edge passes over one filled level for every 20 anions, which in oxides usually puts it 0.2 to 0.7 eV under the highest, and with nitrogen can put it further. Its conduction edge passes over up to as many empty levels that are spread over fewer than ten atoms.", "run_times": ["r²SCAN and HSE06 on the channel's crystal in our DFT code (8 atoms): 227 s on 16 vCPUs (AMD EPYC).", "melt, quench and vibrations of the glass with PET-MAD, 6 runs (99 atoms): 953 to 1,958 s each on 4 vCPUs (AMD EPYC, Intel Xeon).", "r²SCAN relaxation of the glass in our DFT code, 6 runs (99 atoms): 158 to 726 s each on 16 vCPUs (AMD EPYC, Intel Xeon).", "levels of the glass in our DFT code, once with HSE06 and twice with dielectric-dependent PBE0, 6 runs (99 atoms): 234 to 569 s each on 16 vCPUs (AMD EPYC, Intel Xeon).", "melt and quench of the insulator on the channel with PET-MAD, 10 runs (223 atoms): 582 to 955 s each on 16 vCPUs (Intel Xeon).", "r²SCAN relaxation of the stack in our DFT code, 10 runs (223 atoms): 179 to 916 s each on 16 vCPUs (AMD EPYC, Intel Xeon)."]}